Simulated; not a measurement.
{"formula": "BaSr3Sn2", "space_group": "Pmc2_1", "property": "Raman spectrum", "method": {"name": "harmonic modes at Γ, from force constants, Born charges and Raman tensors by perturbation theory in r²SCAN, with Placzek's formula for a powder's areas at 532 nm and 300 K, off resonance", "program": "The DFT code, with our own scripts for the modes, their symmetries and their areas", "known_error": "In our tests on 40 insulators, half of 110 measured Raman lines were met within 1.4%, and nine in ten within 7%."}, "notes": ["Strongest means of largest area. Widths aren't calculated, and a narrow line may stand taller.", "Stability away from Γ wasn't calculated.", "The values leave out spin–orbit coupling."], "caution": "Some of these results are doubtful; see the notes after them.", "values": {"lines_allowed_by_symmetry": 33, "strongest_line_cm-1": null, "strongest_line_percent_of_area": null, "strongest_line_efficiency_1e-9_per_cm_per_sr": null, "total_efficiency_1e-9_per_cm_per_sr": null, "lines": [{"frequency_cm-1": 47, "symmetry": "A2", "area_percent_of_strongest": null, "kinetic_energy_and_motion": "Sn 44%, Ba 30%, Sr 26%"}, {"frequency_cm-1": 51, "symmetry": "B2", "area_percent_of_strongest": null, "kinetic_energy_and_motion": "Sr 48%, Sn 32%, Ba 20%"}, {"frequency_cm-1": 51, "symmetry": "A1", "area_percent_of_strongest": null, "kinetic_energy_and_motion": "Ba 42%, Sr 33%, Sn 24%"}, {"frequency_cm-1": 55, "symmetry": "A1", "area_percent_of_strongest": null, "kinetic_energy_and_motion": "Ba 45%, Sr 29%, Sn 26%"}, {"frequency_cm-1": 56, "symmetry": "B1", "area_percent_of_strongest": null, "kinetic_energy_and_motion": "Sr 57%, Sn 24%, Ba 19%"}, {"frequency_cm-1": 60, "symmetry": "A2", "area_percent_of_strongest": null, "kinetic_energy_and_motion": "Sn 43%, Ba 42%"}, {"frequency_cm-1": 66, "symmetry": "A1", "area_percent_of_strongest": null, "kinetic_energy_and_motion": "Sr 73%, Ba 20%"}, {"frequency_cm-1": 69, "symmetry": "B2", "area_percent_of_strongest": null, "kinetic_energy_and_motion": "Sr 61%, Ba 37%"}, {"frequency_cm-1": 70, "symmetry": "A1", "area_percent_of_strongest": null, "kinetic_energy_and_motion": "Sn 38%, Sr 35%, Ba 27%"}, {"frequency_cm-1": 70, "symmetry": "A2", "area_percent_of_strongest": null, "kinetic_energy_and_motion": "Sr 65%, Sn 29%"}, {"frequency_cm-1": 70, "symmetry": "B1", "area_percent_of_strongest": null, "kinetic_energy_and_motion": "Ba 55%, Sn 40%"}, {"frequency_cm-1": 73, "symmetry": "A2", "area_percent_of_strongest": null, "kinetic_energy_and_motion": "Sr 50%, Sn 29%, Ba 21%"}, {"frequency_cm-1": 77, "symmetry": "B2", "area_percent_of_strongest": null, "kinetic_energy_and_motion": "Ba 45%, Sn 42%"}, {"frequency_cm-1": 81, "symmetry": "A1", "area_percent_of_strongest": null, "kinetic_energy_and_motion": "Sr 63%, Sn 26%"}, {"frequency_cm-1": 81, "symmetry": "B1", "area_percent_of_strongest": null, "kinetic_energy_and_motion": "Sn 56%, Sr 44%"}, {"frequency_cm-1": 83, "symmetry": "A1", "area_percent_of_strongest": null, "kinetic_energy_and_motion": "Sn 77%"}, {"frequency_cm-1": 86, "symmetry": "B2", "area_percent_of_strongest": null, "kinetic_energy_and_motion": "Sn 67%, Sr 28%"}, {"frequency_cm-1": 88, "symmetry": "B2", "area_percent_of_strongest": null, "kinetic_energy_and_motion": "Sr 54%, Sn 30%, Ba 17%"}, {"frequency_cm-1": 95, "symmetry": "B2", "area_percent_of_strongest": null, "kinetic_energy_and_motion": "Sn 52%, Sr 31%, Ba 17%"}, {"frequency_cm-1": 96, "symmetry": "A1", "area_percent_of_strongest": null, "kinetic_energy_and_motion": "Sn 52%, Sr 45%"}, {"frequency_cm-1": 102, "symmetry": "B2", "area_percent_of_strongest": null, "kinetic_energy_and_motion": "Sr 59%, Sn 37%"}, {"frequency_cm-1": 105, "symmetry": "B2", "area_percent_of_strongest": null, "kinetic_energy_and_motion": "Sr 45%, Sn 43%"}, {"frequency_cm-1": 107, "symmetry": "A1", "area_percent_of_strongest": null, "kinetic_energy_and_motion": "Sr 60%, Sn 39%"}, {"frequency_cm-1": 113, "symmetry": "A1", "area_percent_of_strongest": null, "kinetic_energy_and_motion": "Sr 75%, Ba 17%"}, {"frequency_cm-1": 114, "symmetry": "B2", "area_percent_of_strongest": null, "kinetic_energy_and_motion": "Sr 70%, Ba 16%"}, {"frequency_cm-1": 121, "symmetry": "A2", "area_percent_of_strongest": null, "kinetic_energy_and_motion": "Sr 69%, Sn 31%"}, {"frequency_cm-1": 122, "symmetry": "B1", "area_percent_of_strongest": null, "kinetic_energy_and_motion": "Sr 71%, Sn 28%"}, {"frequency_cm-1": 124, "symmetry": "A1", "area_percent_of_strongest": null, "kinetic_energy_and_motion": "Sr 69%, Sn 28%"}, {"frequency_cm-1": 126, "symmetry": "A2", "area_percent_of_strongest": null, "kinetic_energy_and_motion": "Sr 75%, Sn 25%"}, {"frequency_cm-1": 127, "symmetry": "B2", "area_percent_of_strongest": null, "kinetic_energy_and_motion": "Sr 78%, Sn 21%"}, {"frequency_cm-1": 130, "symmetry": "A1", "area_percent_of_strongest": null, "kinetic_energy_and_motion": "Sr 63%, Sn 37%"}, {"frequency_cm-1": 131, "symmetry": "B1", "area_percent_of_strongest": null, "kinetic_energy_and_motion": "Sr 81%, Sn 16%"}, {"frequency_cm-1": 134, "symmetry": "B2", "area_percent_of_strongest": null, "kinetic_energy_and_motion": "Sr 70%, Sn 25%"}], "optical_modes_by_where_symmetry_allows_them": {"Raman": "6A2", "Raman and infrared": "11A1 + 5B1 + 11B2"}, "mean_electronic_permittivity": 13.92}, "structure": {"cell": {"a": 5.43, "b": 10.134, "c": 8.721}, "sites": [["Ba", "2a", 0, 0.07, 0], ["Sr", "2a", 0, 0.3279, 0.3704], ["Sr", "2b", 0.5, 0.178, 0.6709], ["Sr", "2b", 0.5, 0.4281, 0.0436], ["Sn", "2a", 0, 0.358, 0.7614], ["Sn", "2b", 0.5, 0.147, 0.2781]], "relaxed_in": "r²SCAN", "starting_structure": "a calculated one from the Alexandria database"}, "ground_state": {"method": "r²SCAN", "program": "dft", "energy_above_hull_meV_per_atom": 4, "magnetic_order": "none"}, "notes_on_the_results": {"notes": ["In r²SCAN the least direct gap is only 0.45 eV, under our limit of 0.7 eV, below which a response of third order depends strongly on the gap, and may not be converged. So the lines' areas are unsettled, and nothing that rests on them counts as a value.", "Its lines under 50 cm⁻¹ aren't counted among the strongest, in the shares or in the efficiencies. They lie close to the laser's own line, and their areas go nearly as the inverse square of an unsure frequency. As calculated, and in percent of the strongest line above 50 cm⁻¹, the area is 6 at 47 cm⁻¹.", "By the unsettled areas, the line of largest area above 50 cm⁻¹, at 55 cm⁻¹ and of symmetry A1, has an efficiency of 6047 × 10⁻⁹ per cm and steradian, and 16% of the area of all the transverse lines above 50 cm⁻¹. Together, they have 37938 × 10⁻⁹ per cm and steradian.", "The line at 130 cm⁻¹ is 100% as strong as the strongest, so a small error could make them change places.", "A spectrum might not resolve the strongest and the line at 56.1 cm⁻¹. As one line, they would have an efficiency of 9231 × 10⁻⁹ per cm and steradian, but only vibrations that symmetry makes equal count as one line here.", "For the three strongest lines above 50 cm⁻¹ by the unsettled areas, the sites with at least 15% of the kinetic energy are: Ba (45%), Sn2 (19%) and Sr3 (18%) in the A1 line at 55 cm⁻¹; Sr1 (51%) and Sn1 (28%) in the A1 line at 130 cm⁻¹; Ba (42%) and Sn1 (37%) in the A2 line at 60 cm⁻¹. An element's sites are numbered in the structure's order.", "With a least direct gap of only 0.45 eV in r²SCAN, the Raman strengths are rough, and in our test a gap of 1.2 eV gave ZnO the wrong strongest line. They grow fast as a gap narrows, so any error in the gap shows in them, and a laser of 2.33 eV that is near the real gap, or above it, gives other strengths, by resonance.", "Polar modes are given at their transverse frequencies, with only the Raman area that is scattered within about 15 cm⁻¹ of those. Their longitudinal and oblique waves scatter at other frequencies, up to 144 cm⁻¹, and are left out of the lines, the total and the shares.", "The remaining notes are on the crystal's structure and ground state.", "In r²SCAN, a gap as narrow as this crystal's is often half the real one, or less."]}, "run_times": {"this_property": ["r²SCAN DFPT Γ-point phonons, permittivity and Born charges with their ground state (12 atoms, 90 k-points, further k-points of its own for the field's response): 4.4 min on 16 vCPUs (Intel Xeon).", "r²SCAN DFPT Raman tensors and χ⁽²⁾ with their ground state (12 atoms, 45 k-points, 260-point k-mesh for the density and further k-points of its own for the field's response): 21 min on 16 vCPUs (Intel Xeon).", "Together these used 6.7 vCPU-hours."]}}